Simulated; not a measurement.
{"formula": "La2(SeO3)3", "space_group": "Pnma", "property": "phonon spectrum", "method": {"name": "harmonic phonons by finite displacements in r²SCAN", "program": "The DFT code for the forces and phonopy 4.13 for the interpolation, with our own scripts for the force constants and sums", "known_error": "In our tests of r²SCAN on insulators without moments, the highest optical frequency at Γ, without any longitudinal shift, was typically 1.3% from the measured one (91 crystals) and the entropy at 298 K 1.2% (62), with nine in ten within about 6 and 4%, but one soft polar mode was 30% too low."}, "notes": ["The force constants are from frozen waves at 8 distinct wavevectors, on a superlattice that is at least 14 Å across.", "The LO–TO splitting is from Born charges and ε∞ found by perturbation theory with r²SCAN.", "The optical frequencies at Γ are without the shift of the longitudinal modes.", "The sums over the modes are given whether or not the crystal survives to each temperature, and leave out anharmonicity and thermal expansion.", "An instability between the calculated wavevectors could be missed, as could a weak one to a uniform strain.", "The Debye temperature is that of a Debye spectrum with the same mean frequency, and can lie far from the usual one, which rests on the sound waves.", "The dispersion's lines are in the reciprocal axes of the conventional cell, and run from Γ up to the wave that doubles the primitive cell. A point with * is interpolated, which is least sure for the lowest branches, and can make a real mode imaginary. At ζ = 0 the longitudinal modes have their shift for that direction. Only the lowest and the highest modes are listed, and … stands for the rest.", "Wavevectors q are in the reciprocal axes of the conventional cell.", "The remaining notes are on the crystal's structure and ground state.", "The gap in r²SCAN is typically 20 to 30% too narrow, by our tests."], "caution": "The crystal's structure or ground state is in some doubt; see the notes after the results.", "structure": {"cell": {"a": 8.476, "b": 14.327, "c": 7.1}, "sites": [["La", "8d", 0.1987, 0.0639, 0.1813], ["Se", "4c", 0.4572, 0.25, 0.408], ["Se", "8d", 0.0478, 0.1245, 0.68], ["O", "4c", 0.1565, 0.25, 0.0682], ["O", "8d", 0.0572, 0.6557, 0.7618], ["O", "8d", 0.0745, 0.0403, 0.8508], ["O", "8d", 0.1149, 0.575, 0.413], ["O", "8d", 0.2004, 0.0974, 0.534]], "relaxed_in": "r²SCAN", "starting_structure": "a measured one from the Crystallography Open Database"}, "values": {"has_imaginary_modes": false, "highest_frequency_cm-1": 862, "optical_frequencies_at_gamma_cm-1": [29, 38, 51, 54, 66, 68, 71, 75, 76, 77, 79, 83, 87, 90, 90, 94, 96, 98, 101, 102, 103, 105, 107, 110, 110, 110, 113, 113, 115, 116, 116, 121, 121, 121, 125, 126, 129, 129, 133, 134, 134, 137, 138, 141, 145, 146, 148, 151, 153, 154, 155, 155, 156, 156, 157, 164, 164, 165, 166, 166, 168, 171, 172, 180, 188, 190, 192, 192, 193, 193, 195, 195, 206, 206, 207, 215, 218, 219, 221, 222, 225, 226, 228, 228, 234, 234, 235, 242, 243, 247, 248, 250, 251, 345, 349, 354, 356, 358, 360, 361, 363, 370, 374, 374, 376, 392, 394, 395, 399, 410, 411, 415, 424, 426, 433, 434, 449, 451, 451, 451, 459, 459, 463, 464, 465, 469, 472, 479, 496, 662, 667, 668, 675, 688, 689, 704, 713, 718, 719, 720, 725, 725, 728, 731, 734, 734, 736, 740, 741, 750, 766, 782, 788, 807, 807, 810, 814, 825, 825, 831, 840, 844, 845, 846, 847], "highest_longitudinal_frequency_at_gamma_cm-1": 862, "frequencies_at_zone_boundary_cm-1": {"q = (0, 1/2, 0)": [18, 18, 24, 24, 45, 45, 53, 53, 75, 75, 78, 78, 79, 79, 84, 84, 87, 87, 100, 100, 100, 100, 101, 101, 106, 106, 109, 109, 110, 110, 114, 114, 120, 120, 122, 122, 127, 127, 128, 128, 130, 130, 135, 135, 136, 136, 141, 141, 145, 145, 153, 153, 154, 154, 155, 155, 161, 161, 162, 162, 166, 166, 170, 170, 177, 177, 184, 184, 188, 188, 198, 198, 201, 201, 204, 204, 207, 207, 214, 214, 224, 224, 225, 225, 227, 227, 233, 233, 238, 238, 241, 241, 248, 248, 251, 251, 346, 346, 357, 357, 358, 358, 360, 360, 372, 372, 375, 375, 395, 395, 398, 398, 412, 412, 417, 417, 434, 434, 445, 445, 450, 450, 454, 454, 464, 464, 464, 464, 476, 476, 495, 495, 668, 668, 675, 675, 689, 689, 707, 707, 720, 720, 723, 723, 728, 728, 729, 729, 738, 738, 744, 744, 767, 767, 786, 786, 807, 807, 811, 811, 828, 828, 843, 843, 843, 843, 846, 846], "q = (1/2, 0, 0)": [36, 36, 48, 48, 52, 52, 54, 54, 74, 74, 77, 77, 81, 81, 85, 85, 92, 92, 96, 96, 97, 97, 98, 98, 105, 105, 111, 111, 112, 112, 116, 116, 120, 120, 124, 124, 124, 124, 126, 126, 129, 129, 131, 131, 135, 135, 138, 138, 141, 141, 144, 144, 154, 154, 156, 156, 161, 161, 167, 167, 168, 168, 176, 176, 184, 184, 185, 185, 185, 185, 191, 191, 198, 198, 198, 198, 203, 203, 212, 212, 216, 216, 223, 223, 234, 234, 234, 234, 239, 239, 246, 246, 252, 252, 254, 254, 351, 351, 352, 352, 357, 357, 360, 360, 364, 364, 367, 367, 404, 404, 411, 411, 411, 411, 424, 424, 429, 429, 443, 443, 449, 449, 460, 460, 464, 464, 467, 467, 472, 472, 484, 484, 666, 666, 669, 669, 700, 700, 703, 703, 716, 716, 718, 718, 725, 725, 736, 736, 738, 738, 743, 743, 782, 782, 794, 794, 809, 809, 814, 814, 826, 826, 837, 837, 843, 843, 854, 854], "q = (0, 0, 1/2)": [42, 42, 57, 57, 62, 62, 66, 66, 70, 70, 74, 74, 87, 87, 89, 89, 92, 92, 92, 92, 101, 101, 102, 102, 103, 103, 109, 109, 114, 114, 115, 115, 119, 119, 119, 119, 121, 121, 126, 126, 133, 133, 134, 134, 136, 136, 139, 139, 143, 143, 145, 145, 149, 149, 156, 156, 164, 164, 165, 165, 168, 168, 175, 175, 185, 185, 189, 189, 195, 195, 201, 201, 202, 202, 208, 208, 210, 210, 211, 211, 219, 219, 226, 226, 227, 227, 229, 229, 238, 238, 240, 240, 244, 244, 253, 253, 347, 347, 348, 348, 359, 359, 364, 364, 373, 373, 385, 385, 394, 394, 396, 396, 414, 414, 424, 424, 426, 426, 441, 441, 448, 448, 455, 455, 455, 455, 469, 469, 470, 470, 474, 474, 678, 678, 680, 680, 694, 694, 712, 712, 719, 719, 724, 724, 724, 724, 739, 739, 746, 746, 758, 758, 764, 764, 774, 774, 809, 809, 812, 812, 827, 827, 833, 833, 843, 843, 848, 848], "q = (1/2, 1/2, 0)": [43, 43, 43, 43, 52, 52, 52, 52, 77, 77, 77, 77, 83, 83, 83, 83, 93, 93, 93, 93, 96, 96, 96, 96, 112, 112, 112, 112, 117, 117, 117, 117, 120, 120, 120, 120, 125, 125, 125, 125, 128, 128, 128, 128, 134, 134, 134, 134, 146, 146, 146, 146, 152, 152, 152, 152, 163, 163, 163, 163, 172, 172, 172, 172, 183, 183, 183, 183, 189, 189, 189, 189, 198, 198, 198, 198, 208, 208, 208, 208, 219, 219, 219, 219, 234, 234, 234, 234, 242, 242, 242, 242, 253, 253, 253, 253, 351, 351, 351, 351, 360, 360, 360, 360, 364, 364, 364, 364, 409, 409, 409, 409, 414, 414, 414, 414, 440, 440, 440, 440, 452, 452, 452, 452, 466, 466, 466, 466, 480, 480, 480, 480, 667, 667, 667, 667, 701, 701, 701, 701, 717, 717, 717, 717, 731, 731, 731, 731, 742, 742, 742, 742, 788, 788, 788, 788, 810, 810, 810, 810, 832, 832, 832, 832, 848, 848, 848, 848], "q = (0, 1/2, 1/2)": [48, 48, 56, 56, 63, 63, 66, 66, 68, 68, 73, 73, 87, 87, 91, 91, 92, 92, 94, 94, 97, 97, 99, 99, 105, 105, 109, 109, 111, 111, 115, 115, 120, 120, 120, 120, 123, 123, 125, 125, 129, 129, 132, 132, 140, 140, 142, 142, 143, 143, 144, 144, 148, 148, 157, 157, 161, 161, 163, 163, 171, 171, 176, 176, 185, 185, 188, 188, 197, 197, 200, 200, 203, 203, 203, 203, 208, 208, 215, 215, 222, 222, 225, 225, 226, 226, 229, 229, 238, 238, 240, 240, 245, 245, 252, 252, 347, 347, 348, 348, 359, 359, 364, 364, 374, 374, 383, 383, 394, 394, 395, 395, 415, 415, 421, 421, 428, 428, 444, 444, 447, 447, 451, 451, 460, 460, 469, 469, 469, 469, 474, 474, 678, 678, 680, 680, 696, 696, 710, 710, 718, 718, 721, 721, 727, 727, 738, 738, 746, 746, 758, 758, 763, 763, 776, 776, 809, 809, 812, 812, 827, 827, 833, 833, 844, 844, 846, 846], "q = (1/2, 0, 1/2)": [52, 52, 61, 61, 62, 62, 63, 63, 76, 76, 78, 78, 79, 79, 82, 82, 92, 92, 92, 92, 95, 95, 103, 103, 105, 105, 115, 115, 116, 116, 116, 116, 121, 121, 125, 125, 125, 125, 128, 128, 133, 133, 137, 137, 139, 139, 140, 140, 146, 146, 148, 148, 152, 152, 156, 156, 159, 159, 164, 164, 167, 167, 178, 178, 180, 180, 189, 189, 194, 194, 195, 195, 199, 199, 200, 200, 207, 207, 212, 212, 212, 212, 222, 222, 226, 226, 229, 229, 235, 235, 244, 244, 246, 246, 251, 251, 354, 354, 355, 355, 355, 355, 357, 357, 363, 363, 365, 365, 408, 408, 412, 412, 415, 415, 420, 420, 433, 433, 437, 437, 446, 446, 454, 454, 462, 462, 470, 470, 471, 471, 475, 475, 685, 685, 690, 690, 691, 691, 702, 702, 715, 715, 721, 721, 722, 722, 734, 734, 737, 737, 749, 749, 779, 779, 785, 785, 810, 810, 811, 811, 828, 828, 833, 833, 842, 842, 849, 849], "q = (1/2, 1/2, 1/2)": [58, 58, 58, 58, 63, 63, 63, 63, 77, 77, 77, 77, 80, 80, 80, 80, 92, 92, 92, 92, 98, 98, 98, 98, 110, 110, 110, 110, 117, 117, 117, 117, 122, 122, 122, 122, 131, 131, 131, 131, 132, 132, 132, 132, 138, 138, 138, 138, 148, 148, 148, 148, 155, 155, 155, 155, 159, 159, 159, 159, 179, 179, 179, 179, 182, 182, 182, 182, 190, 190, 190, 190, 203, 203, 203, 203, 208, 208, 208, 208, 217, 217, 217, 217, 229, 229, 229, 229, 240, 240, 240, 240, 248, 248, 248, 248, 354, 354, 354, 354, 357, 357, 357, 357, 364, 364, 364, 364, 412, 412, 412, 412, 414, 414, 414, 414, 437, 437, 437, 437, 449, 449, 449, 449, 466, 466, 466, 466, 474, 474, 474, 474, 687, 687, 687, 687, 697, 697, 697, 697, 717, 717, 717, 717, 727, 727, 727, 727, 745, 745, 745, 745, 782, 782, 782, 782, 811, 811, 811, 811, 830, 830, 830, 830, 846, 846, 846, 846]}, "dispersion_cm-1": {"(ζ, 0, 0)": {"ζ = 0": [0, 0, 0, 29, 38, 51, 53, 66, 68, 71, 75, 76, 77, 79, 83, 87, 90, "…", 840, 844, 846, 847, 862], "ζ = 1/4*": [20, 26, 35, 44, 47, 51, 51, 56, 68, 70, 76, 79, 80, 82, 84, "…", 841, 841, 846, 848, 860], "ζ = 1/2": [36, 36, 48, 48, 52, 52, 54, 54, 74, 74, 77, 77, 81, 81, 85, 85, 92, 92, 96, 96, 97, 97, 97, 97, 105, 105, 111, 111, 112, 112, "…", 814, 814, 826, 826, 837, 837, 843, 843, 854, 854]}, "(0, ζ, 0)": {"ζ = 0": [0, 0, 0, 29, 40, 51, 53, 66, 68, 71, 75, 76, 77, 79, 83, 88, 90, "…", 842, 844, 845, 846, 847], "ζ = 1/4*": [9, 12, 24, 26, 35, 52, 54, 60, 70, 73, 75, 77, 80, 81, 81, "…", 842, 843, 845, 845, 846], "ζ = 1/2": [18, 18, 24, 24, 45, 45, 53, 53, 75, 75, 78, 78, 79, 79, 84, 84, 87, 87, 100, 100, 100, 100, 101, 101, 106, 106, 109, 109, 110, 110, "…", 811, 811, 828, 828, 843, 843, 843, 843, 846, 846]}, "(0, 0, ζ)": {"ζ = 0": [0, 0, 0, 29, 38, 51, 53, 66, 68, 71, 75, 76, 77, 79, 84, 87, 90, "…", 840, 844, 845, 847, 856], "ζ = 1/4*": [20, 30, 49, 55, 56, 58, 58, 61, 65, 67, 74, 76, 80, 82, 84, 86, "…", 840, 842, 844, 845, 853], "ζ = 1/2": [42, 42, 57, 57, 62, 62, 66, 66, 70, 70, 74, 74, 87, 87, 89, 89, 91, 91, 92, 92, 101, 101, 102, 102, 103, 103, 109, 109, 114, 114, "…", 812, 812, 827, 827, 833, 833, 843, 843, 848, 848]}}, "density_of_states": {"bin_width_cm-1": 50, "percent_of_modes": [2, 11, 18, 13, 12, 1, 1, 7, 7, 6, 0, 0, 0, 4, 8, 3, 7, 0]}, "mean_frequency_cm-1": 336, "mean_frequency_by_element_cm-1": {"La": 125, "Se": 257, "O": 410}, "debye_temperature_of_the_mean_frequency_K": 645, "widest_gap_cm-1": 162, "branch_groups": [{"branches": 96, "range_cm-1": [0, 254], "kinetic_energy_percent": {"O": 48, "Se": 27, "La": 25}}, {"branches": 12, "range_cm-1": [345, 385], "kinetic_energy_percent": {"O": 91}}, {"branches": 24, "range_cm-1": [392, 500], "kinetic_energy_percent": {"O": 85, "Se": 14}}, {"branches": 24, "range_cm-1": [662, 797], "kinetic_energy_percent": {"O": 83, "Se": 17}}, {"branches": 4, "range_cm-1": [807, 814], "kinetic_energy_percent": {"O": 89, "Se": 11}}, {"branches": 8, "range_cm-1": [824, 862], "kinetic_energy_percent": {"O": 89, "Se": 11}}], "zero_point_energy_meV_per_atom": 62.5, "vibrational_free_energy_meV_per_atom": {"50 K": 62, "100 K": 60, "200 K": 47, "298 K": 26, "600 K": -74, "1000 K": -262}, "vibrational_entropy_J_per_K_mol_atoms": {"50 K": 2.3, "100 K": 7.5, "200 K": 16.7, "298 K": 23.9, "600 K": 38.9, "1000 K": 51.0}, "isochoric_heat_capacity_J_per_K_mol_atoms": {"50 K": 4.8, "100 K": 10.3, "200 K": 16.2, "298 K": 19.4, "600 K": 23.1, "1000 K": 24.2}, "isochoric_specific_heat_at_298_K_J_per_g_K": 0.412, "mean_on_site_force_constant_N_per_m": {"La": 158, "Se": 558, "O": 216}, "rms_displacement_along_one_axis_at_298_K_Å": {"La": 0.087, "Se": 0.091, "O": 0.117}, "rms_displacement_along_one_axis_at_0_K_Å": {"La": 0.035, "Se": 0.04, "O": 0.065}, "rms_displacement_by_axis_at_298_K_Å": {"La": {"a": 0.081, "b": 0.098, "c": 0.08}, "Se": {"a": 0.094, "b": 0.085, "c": 0.092}, "O": {"a": 0.104, "b": 0.13, "c": 0.114}}}, "ground_state": {"method": "r²SCAN", "program": "dft", "energy_above_hull_meV_per_atom": 0, "magnetic_order": "none"}, "notes_on_the_results": {"notes": ["The zone's boundary is listed only where a wave doubles the cell. The softest mode there has 45% of its kinetic energy on La, 35% on Se and 21% on O, and moves the atoms mostly along c.", "The remaining notes are on the crystal's structure and ground state.", "Learned potentials relaxed some other structures of this formula and put them higher, and DFT didn't calculate them, so one may still be lower."]}, "run_times": {"this_property": ["r²SCAN single point, 197 runs: from 16 s (56 atoms, 16 k-points) to 70 s (112 atoms, 8 k-points) on 16 vCPUs (AMD EPYC), summing to 2.4 h.", "r²SCAN DFPT permittivity and Born charges with their ground state (56 atoms, 12 k-points, further k-points of its own for the field's response): 57 s on 16 vCPUs (AMD EPYC).", "phonopy, phonon spectrum and thermal properties from given force constants (56 atoms): 32 s on 4 vCPUs (Intel Xeon).", "phonopy, phonon density of states from given force constants (56 atoms): 4 s on 4 vCPUs (Intel Xeon).", "phonopy, phonon dispersion from given force constants (56 atoms): 4 s on 4 vCPUs (Intel Xeon).", "Together these used 38 vCPU-hours."]}}